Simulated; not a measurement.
{"formula": "Ba12PdPt5", "space_group": "C2/m", "property": "Bader charges", "method": {"name": "r²SCAN+rVV10, with Bader's analysis of the density", "program": "our DFT code", "known_error": "In our tests on over 100 crystals, our DFT code's and VASP's mean charges of an element differed by 0.01 e in the median, and by about 0.3 e at most, in perchlorates, where our DFT code's match a calculation with all the electrons."}, "notes": ["Sites are numbered by element in the order of the structure's list, and are given only where an element's atoms differ by 0.05 e or more.", "A Bader charge is not an oxidation state: in a salt it's usually smaller, and in an alloy it also counts how the atoms share the space.", "Our own script averages the atoms' charges, and gives any maximum of the density on a bond between two like atoms of a non-metal or metalloid to those atoms.", "Electrons between the atoms, as in an electride, count as an atom's unless the density has a maximum there.", "The values leave out spin–orbit coupling."], "values": {"mean_charges_e": {"Ba": 0.86, "Pd": -1.6, "Pt": -1.75}, "charges_of_unlike_sites_e": {"Ba1": 0.89, "Ba2": 0.84, "Ba3": 0.88, "Ba4": 0.84}, "mean_basin_volumes_Å3": {"Ba": 45.2, "Pd": 42.9, "Pt": 43.4}}, "structure": {"cell": {"a": 7.877, "b": 13.639, "c": 15.149, "beta": 99.94}, "sites": [["Ba", "4i", 0.1292, 0, 0.3873], ["Ba", "4i", 0.2993, 0, 0.8866], ["Ba", "8j", 0.1295, 0.3334, 0.388], ["Ba", "8j", 0.2062, 0.1685, 0.1133], ["Pd", "2a", 0, 0, 0], ["Pt", "2d", 0, 0.5, 0.5], ["Pt", "4g", 0, 0.3333, 0], ["Pt", "4h", 0, 0.1665, 0.5]], "relaxed_in": "r²SCAN+rVV10", "starting_structure": "a calculated one from the Alexandria database"}, "ground_state": {"method": "r²SCAN+rVV10", "program": "our DFT code", "energy_above_hull_meV_per_atom": 1, "magnetic_order": "none"}, "run_times": {"this_property": ["Our DFT code, r²SCAN+rVV10 single point with Bader charges (18 atoms, 147 k-points): 45 s on 16 vCPUs (AMD EPYC)."]}}